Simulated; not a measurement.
{"formula": "KNp(AsO4)2", "space_group": "C2/m", "property": "Mössbauer parameters", "of": {"nucleus": "237Np"}, "method": {"name": "r²SCAN", "program": "dft", "known_error": "In our tests its isomer shifts missed 6 measured ones by 6 mm/s on average, of a range of 92."}, "notes": ["The parameters are for atoms at rest. They are calculated with harder PAW data than usual. Velocities are for the γ ray of 59.54 keV. They are calculated without the U, on the structure and in the magnetic order that r²SCAN+U gave. The coupling is eQVzz, for the ground level's tabulated quadrupole moment Q of +3886 mb (Stone, IAEA, INDC(NDS)-0833, 2021).", "The isomer shift is against NpAl₂, from the density at the nucleus by a straight line that is fitted to the measured shifts of 6 sites. So few sites, of which only one is in a metal, make the known error itself unsure. The one of Np(VI) was missed by 16 mm/s when it was left out of the fit. We haven't compared this nucleus's calculated couplings with measured ones.", "Spin–orbit coupling is left out, which can move the gradients at and beside Np. In our tests it moved some heavy elements' by next to nothing, and Bi's in Bi₂Se₃ by over half.", "The gradients are those of the magnetic state, whose order, uneven filling of the orbitals or slight distortion can give a site a gradient or an asymmetry that the structure's symmetry forbids.", "The remaining notes are on the crystal's structure and ground state.", "The ground state's moments on neptunium are the spins alone, without the orbital moments that spin–orbit coupling brings. The real moments on neptunium, and their order, may be quite different, or they may vanish.", "With spin–orbit coupling a gap in r²SCAN+U is usually too narrow, so it needn't be nearer the real one than the gap without.", "r²SCAN+U can choose the wrong magnetic order, or give one to a crystal that really has none."], "caution": "The crystal's structure or ground state is in some doubt; see the notes after the results.", "structure": {"cell": {"a": 8.779, "b": 5.764, "c": 8.171, "beta": 94.49}, "sites": [["K", "2a", 0, 0, 0], ["Np", "2c", 0, 0, 0.5], ["As", "4i", 0.3696, 0, 0.7266], ["O", "4i", 0.2324, 0, 0.5597], ["O", "4i", 0.3013, 0, 0.9056], ["O", "8j", 0.0233, 0.2615, 0.3107]], "relaxed_in": "r²SCAN+U (U = 1 eV on Np)", "starting_structure": "a calculated one from the Alexandria database"}, "values": {"sites": {"Np": {"isomer_shift_mm_per_s": -36, "quadrupole_coupling_mm_per_s": null}}}, "ground_state": {"method": "r²SCAN+U", "program": "dft", "energy_above_hull_meV_per_atom": 17, "magnetic_order": "ferromagnetic", "kind_of_order_is_decided_in_this_method": false}, "notes_on_the_results": {"notes": ["At Np the calculation gives a quadrupole coupling eQVzz of +29.06 mm/s, from Vzz = +14.9 at 37° to its shortest bond (to O) and η = 0.51, with Vzz in 10²¹ V/m².", "No quadrupole coupling is given as a value, since the f shell may be partly filled, and this calculation can't be relied on for which of its orbitals are filled.", "No hyperfine field is given, since at Np it usually comes mostly from the 5f electrons' orbital moment, which needs spin–orbit coupling.", "The remaining notes are on the crystal's structure and ground state.", "The crystal's relaxation moved far from the starting structure.", "The crystal's relaxation began in space group P-3m1 with 12 atoms in the primitive cell, and didn't keep that symmetry.", "The magnetic order is undecided, since the lowest states are too close to rank with confidence.", "The electrons with a U may settle in several states, and this is the lowest that a search found in this cell. An order of f orbitals can distort a crystal far more here than it really does."]}, "run_times": {"this_property": ["r²SCAN single point (12 atoms, 48 k-points, spin-polarised): 35 s on 4 vCPUs (Intel Xeon).", "r²SCAN single point (12 atoms, 196 k-points, spin-polarised): 28 s on 16 vCPUs (Intel Xeon).", "r²SCAN single point with electric field gradients (12 atoms, 196 k-points, spin-polarised, 800 eV cutoff): 49 s on 16 vCPUs (Intel Xeon).", "Together these used 23 vCPU-minutes."]}}